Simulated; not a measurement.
{"layers_of": "Si", "formula": "Si", "series": "Only the coverage changes.", "face": "HfSi(210)", "about": "Part of a network of reactions for the thermal atomic layer deposition of HfSi on itself. The slab was cut from the crystal at rev-vdW-DF2's lattice (a = 6.878, b = 3.778, c = 5.234 Å), and is 6.0 Å thick, with its lowest 42% of atoms held and Si outermost. In rev-vdW-DF2 it had the lowest surface energy of 39 endings of 9 low-index faces that aren't polar, each in its smallest cell, at chemical potentials midway between those of the film's equilibria with its two neighbouring solids. In rev-vdW-DF2's tests of this slab with Cl, CO and an adatom, a finer k-mesh than the energies' moved an energy of adsorption by up to 0.004 eV (0.2%), a wider cell (where the site was the same) by 0.009 eV (0.5%), and more held layers by 0.07 eV (4.1%), where the percentages are of those energies' mean size.", "method": "Plane-wave PAW DFT in our DFT code. rev-vdW-DF2 made the structures and vibrations, from starts that learned potentials proposed, and r²SCAN+rVV10, optB88-vdW and RPBE are single points on those structures. optB88-vdW is close kin to rev-vdW-DF2, so their agreement shows little. RPBE has no dispersion, so it binds large fragments too weakly, to the slab and to each other. A star marks what is adsorbed. Energies are electronic, with no zero-point energy unless they say so. PET-MAD ran with D3 dispersion. The slab is Hf24Si24, with its lowest 20 atoms held, in a cell of 1.07 nm² by 22.5 Å, with a dipole correction. Its k-mesh is 2×2 shifted for structures and 3×3 for energies, which are extrapolated from a Gaussian smearing of 0.2 eV. Each energy had a search for lower electronic states. rev-vdW-DF2's also tested for a magnet, and the other methods have spin only where it found one. Each layer is the lowest that was found with every copy whole and touching the slab, and with no atom of the slab over about 1.8 Å from its site. It has to repeat with the cell, so an order that doesn't fit is missed. Copies may not come within bonding distance, of about 1.25 single bonds, except by metal, Si or B atoms, or as bare P. Nothing here tests a layer against breaking up, or against a compound of the film.", "known_errors": ["Against 9 binding energies of H, O and small molecules on Ru, Rh and Ir, derived from measurements, the mean absolute error was 0.33 eV (29% of the mean size) in rev-vdW-DF2, 0.49 (43%) in r²SCAN+rVV10, 0.33 (29%) in optB88-vdW and 0.29 (25%) in RPBE. In rev-vdW-DF2, all of them were too strong. RPBE's error is mostly that of NH₃ and two alkanes, which it binds too weakly or not at all. In rev-vdW-DF2, 7 differences between them of over 0.2 eV (0.61 on average) were 25% off, and 100% had the right sign. So rev-vdW-DF2 missed our pass mark (0.2 eV and 25%, with differences under 50% off and 85% right in sign). Trends between faces are barely tested. No measured case had a halogen, a precursor or a large ligand, or was on Mo or a compound.", "Against the 7 densest layers seen in vacuum on Ru and Rh, the mean absolute error was 0.10 of a layer (17% of the mean size) in rev-vdW-DF2, 0.14 (23%) in r²SCAN+rVV10, 0.10 (17%) in optB88-vdW and 0.08 (14%) in RPBE. Ours end where one more molecule binds by under 30 kT, partly at assumed temperatures, and Cl's and Br's were 56% and 31% too dense in rev-vdW-DF2, though slow sticking may limit the measured ones. Against 2 measured falls of binding with coverage on Ru, the mean absolute error was 0.18 eV (41% of the mean size) in rev-vdW-DF2, 0.15 (34%) in r²SCAN+rVV10, 0.18 (40%) in optB88-vdW and 0.07 (16%) in RPBE. So rev-vdW-DF2 met our pass mark (20% in the layers, and 0.2 eV and 50% in the falls). No measured case was of a large ligand, or on Mo or a compound.", "For 42 random fragments and faces, a search twice as long from another seed differed by 0.010 eV a copy on average over 216 counts (4% of their mean change with coverage), and 0.24 at worst, where no atom of the slab had moved by over 0.8 Å. Where one had, it was 0.037 eV a copy on average over 69 counts (11% of their mean change with coverage), and 0.23 at worst.", "In 54 random cases with no spin in the narrower cells, VASP's r²SCAN+rVV10 gave the changes in a copy's mean energy with coverage within 0.011 eV of this program's on average (2.4% of their mean size), and 0.05 eV at worst."], "search": "At each count the learned potential PET-MAD began 64 to 96 relaxations, of ordered and random arrangements and of changes to the lowest. Another learned potential also ranked the lowest, with short anneals. DFT relaxed up to 4 of each count, and a lower one may exist.", "reaction": "SiH4(g) → Si* + 2 H2(g)", "how_to_read": "A further copy's energy is the mean for those added since the row before. Structures have z from the clean slab's highest atom. Only the last listed copy vibrates, with everything else still, and it needn't be a typical one.", "clean_face_in_rev-vdW-DF2": {"sides_Å": [[11.48, 0.0], [-4.77, 9.32]], "repeats_of_its_smallest_cell": 2, "work_function_eV": 4.4, "highest_atoms_Å": "Si 4.94 3.32 -0.71; Si 2.56 7.98 -0.71; Si -0.15 2.08 -0.71; Si -2.54 6.73 -0.71; Hf 2.24 3.33 -0.88; Hf -0.15 7.99 -0.88; Hf 7.37 4.53 -0.87; Hf 4.98 9.19 -0.87; Hf 4.35 5.90 -0.44; Hf 6.74 1.24 -0.44; Hf -0.80 4.75 -0.43; Hf 1.59 0.09 -0.43; Si 1.60 5.85 -0.01; Si 3.99 1.19 -0.01; Si 6.65 7.20 0.00; Si 9.04 2.55 0.00"}, "layers": [{"copies": 1, "per_nm²": 0.9, "each_further_copy_eV": {"rev-vdW-DF2": -0.09, "r²SCAN+rVV10": 0.0, "optB88-vdW": 0.05, "RPBE": 0.17, "range": "0.26 eV, of values near zero (0.14 eV without RPBE)", "signs": "differ"}, "in_rev-vdW-DF2": {"copies_by_their_bonds": {"Si to 3 Hf and 2 Si": 1}, "bonds_to_the_slab_Å": {"Si–Hf": "2.93 to 3.02", "Si–Si": "2.30 to 2.74"}, "mean_bader_charge_e": -0.36, "work_function_eV": 4.52, "largest_move_of_a_slab_atom_Å": 0.48, "the_last_copy's_wavenumbers_cm-1": "117 154 323", "structure_Å": "Si 2.88 8.06 1.08"}}, {"copies": 4, "per_nm²": 3.7, "each_further_copy_eV": {"rev-vdW-DF2": -0.23, "r²SCAN+rVV10": -0.13, "optB88-vdW": -0.1, "RPBE": 0.01, "range": "0.24 eV, 204% of their mean size (0.13 eV without RPBE)", "signs": "too near zero to tell"}, "mean_of_all_copies_eV": {"rev-vdW-DF2": -0.2, "r²SCAN+rVV10": -0.09, "optB88-vdW": -0.06, "RPBE": 0.05}, "in_rev-vdW-DF2": {"copies_by_their_bonds": {"Si to 2 Hf and 1 Si": 2, "Si to 3 Hf and 2 Si": 1, "Si to 2 Hf": 1}, "bonds_to_the_slab_Å": {"Si–Hf": "2.71 to 3.20", "Si–Si": "2.37 to 2.79"}, "to_the_nearest_other_copy_Å": "2.39 to 2.47", "contacts_of_bonding_length_between_copies": {"Si–Si": 4}, "mean_bader_charge_e": -0.25, "work_function_eV": 4.72, "largest_move_of_a_slab_atom_Å": 0.43, "the_last_copy_is_bonded": "Si to 2 Hf and 1 Si", "the_last_copy's_wavenumbers_cm-1": "202 237 296", "structure_Å": "Si 2.68 8.11 1.23; Si 8.79 1.00 1.67; Si 11.04 0.18 1.65; Si 5.01 7.47 1.72"}}, {"copies": 6, "per_nm²": 5.6, "each_further_copy_eV": {"rev-vdW-DF2": -0.14, "r²SCAN+rVV10": -0.03, "optB88-vdW": -0.01, "RPBE": 0.12, "range": "0.26 eV, of values near zero (0.13 eV without RPBE)", "signs": "differ, but only by RPBE's"}, "mean_of_all_copies_eV": {"rev-vdW-DF2": -0.18, "r²SCAN+rVV10": -0.07, "optB88-vdW": -0.04, "RPBE": 0.07}, "in_rev-vdW-DF2": {"copies_by_their_bonds": {"Si to 2 Hf and 1 Si": 6}, "bonds_to_the_slab_Å": {"Si–Hf": "2.71 to 2.94", "Si–Si": "2.51 to 2.76"}, "to_the_nearest_other_copy_Å": "2.40", "contacts_of_bonding_length_between_copies": {"Si–Si": 8}, "mean_bader_charge_e": -0.26, "work_function_eV": 5.07, "largest_move_of_a_slab_atom_Å": 0.12, "the_last_copy's_wavenumbers_cm-1": "164 210 320", "structure_Å": "Si 2.53 2.05 1.70; Si 0.14 6.71 1.70; Si -1.45 8.62 1.61; Si 0.93 3.96 1.61; Si 0.92 8.97 1.62; Si 3.31 4.32 1.62"}}, {"copies": 8, "per_nm²": 7.5, "each_further_copy_eV": {"rev-vdW-DF2": -0.27, "r²SCAN+rVV10": -0.17, "optB88-vdW": -0.14, "RPBE": 0.04, "range": "0.31 eV, 200% of their mean size (0.13 eV without RPBE)", "signs": "differ, but only by RPBE's"}, "mean_of_all_copies_eV": {"rev-vdW-DF2": -0.2, "r²SCAN+rVV10": -0.1, "optB88-vdW": -0.07, "RPBE": 0.07}, "in_rev-vdW-DF2": {"copies_by_their_bonds": {"Si to 2 Hf and 1 Si": 6, "Si to 1 Hf": 2}, "bonds_to_the_slab_Å": {"Si–Hf": "2.74 to 2.94", "Si–Si": "2.39 to 2.86"}, "to_the_nearest_other_copy_Å": "2.34 to 2.38", "contacts_of_bonding_length_between_copies": {"Si–Si": 10}, "mean_bader_charge_e": -0.22, "work_function_eV": 4.82, "largest_move_of_a_slab_atom_Å": 0.27, "the_last_copy_is_bonded": "Si to 2 Hf and 1 Si", "the_last_copy's_wavenumbers_cm-1": "192 282 328", "structure_Å": "Si 5.87 3.17 1.36; Si 3.48 7.83 1.36; Si 1.18 8.54 1.50; Si 3.56 3.88 1.50; Si 4.28 5.92 2.49; Si 6.66 1.26 2.49; Si 8.79 0.90 1.60; Si 6.40 5.55 1.60"}}, {"copies": 10, "per_nm²": 9.4, "each_further_copy_eV": {"rev-vdW-DF2": -0.42, "r²SCAN+rVV10": -0.35, "optB88-vdW": -0.28, "RPBE": -0.16, "range": "0.26 eV, 86% of their mean size (0.14 eV without RPBE)", "signs": "agree"}, "mean_of_all_copies_eV": {"rev-vdW-DF2": -0.24, "r²SCAN+rVV10": -0.15, "optB88-vdW": -0.11, "RPBE": 0.02}, "in_rev-vdW-DF2": {"copies_by_their_bonds": {"Si to 2 Hf and 1 Si": 7, "Si to 1 Hf": 2, "Si to 2 Hf and 2 Si": 1}, "bonds_to_the_slab_Å": {"Si–Hf": "2.72 to 3.26", "Si–Si": "2.36 to 2.83"}, "to_the_nearest_other_copy_Å": "2.36 to 2.53", "contacts_of_bonding_length_between_copies": {"Si–Si": 13}, "mean_bader_charge_e": -0.2, "work_function_eV": 4.82, "largest_move_of_a_slab_atom_Å": 0.33, "the_last_copy_is_bonded": "Si to 2 Hf and 2 Si", "the_last_copy's_wavenumbers_cm-1": "106 158 258", "structure_Å": "Si 3.64 3.90 1.49; Si 4.36 5.95 2.50; Si -0.01 6.55 1.61; Si 3.65 7.89 1.37; Si 1.36 8.50 1.55; Si 5.95 3.22 1.41; Si 6.56 5.58 1.68; Si 6.70 1.27 2.56; Si 8.86 0.96 1.67; Si -2.74 6.82 1.38"}}, {"copies": 12, "per_nm²": 11.2, "each_further_copy_eV": {"rev-vdW-DF2": -0.3, "r²SCAN+rVV10": -0.2, "optB88-vdW": -0.14, "RPBE": 0.05, "range": "0.35 eV, 203% of their mean size (0.16 eV without RPBE)", "signs": "differ, but only by RPBE's"}, "mean_of_all_copies_eV": {"rev-vdW-DF2": -0.25, "r²SCAN+rVV10": -0.16, "optB88-vdW": -0.12, "RPBE": 0.02}, "in_rev-vdW-DF2": {"copies_by_their_bonds": {"Si to 2 Hf and 1 Si": 9, "Si to 1 Hf": 2, "Si to 3 Hf and 2 Si": 1}, "bonds_to_the_slab_Å": {"Si–Hf": "2.70 to 3.37", "Si–Si": "2.41 to 2.81"}, "to_the_nearest_other_copy_Å": "2.34 to 2.47", "contacts_of_bonding_length_between_copies": {"Si–Si": 15}, "mean_bader_charge_e": -0.2, "work_function_eV": 4.79, "largest_move_of_a_slab_atom_Å": 0.34, "the_last_copy_is_bonded": "Si to 2 Hf and 1 Si", "the_last_copy's_wavenumbers_cm-1": "171 251 326", "structure_Å": "Si 5.88 3.14 1.38; Si 3.59 3.84 1.47; Si 4.35 5.87 2.55; Si 6.49 5.45 1.67; Si -0.23 1.81 1.35; Si 3.79 7.85 1.39; Si 6.83 1.32 2.61; Si 0.15 6.71 1.77; Si 1.56 8.57 1.56; Si 8.97 0.91 1.64; Si -1.96 7.77 1.35; Si 8.83 5.48 1.57"}}, {"copies": 14, "per_nm²": 13.1, "each_further_copy_eV": {"rev-vdW-DF2": -0.35, "r²SCAN+rVV10": -0.25, "optB88-vdW": -0.23, "RPBE": -0.07, "range": "0.28 eV, 124% of their mean size (0.12 eV without RPBE)", "signs": "agree"}, "mean_of_all_copies_eV": {"rev-vdW-DF2": -0.27, "r²SCAN+rVV10": -0.17, "optB88-vdW": -0.13, "RPBE": 0.01}, "in_rev-vdW-DF2": {"copies_by_their_bonds": {"Si to 2 Hf and 1 Si": 11, "Si to 1 Hf": 3}, "bonds_to_the_slab_Å": {"Si–Hf": "2.66 to 3.13", "Si–Si": "2.46 to 2.88"}, "to_the_nearest_other_copy_Å": "2.33 to 2.42", "contacts_of_bonding_length_between_copies": {"Si–Si": 20}, "mean_bader_charge_e": -0.18, "work_function_eV": 4.65, "largest_move_of_a_slab_atom_Å": 0.27, "the_last_copy_is_bonded": "Si to 2 Hf and 1 Si", "the_last_copy's_wavenumbers_cm-1": "179 259 283", "structure_Å": "Si 1.21 8.55 1.50; Si 3.51 7.78 1.43; Si 6.72 1.25 2.60; Si 8.87 0.79 1.71; Si 6.19 3.22 1.40; Si -1.65 7.95 1.47; Si 4.53 6.02 2.70; Si 2.58 2.13 1.69; Si -2.99 9.46 2.68; Si 3.99 3.98 1.65; Si 6.67 5.58 1.73; Si -0.27 0.84 1.62; Si 0.40 3.11 1.34; Si 9.06 5.67 1.58"}}, {"copies": 16, "per_nm²": 15.0, "each_further_copy_eV": {"rev-vdW-DF2": -0.63, "r²SCAN+rVV10": -0.67, "optB88-vdW": -0.5, "RPBE": -0.36, "range": "0.31 eV, 57% of their mean size (0.17 eV without RPBE)", "signs": "agree"}, "mean_of_all_copies_eV": {"rev-vdW-DF2": -0.31, "r²SCAN+rVV10": -0.23, "optB88-vdW": -0.18, "RPBE": -0.03}, "in_rev-vdW-DF2": {"copies_by_their_bonds": {"Si to 2 Hf and 1 Si": 12, "Si to 1 Hf": 4}, "bonds_to_the_slab_Å": {"Si–Hf": "2.71 to 3.11", "Si–Si": "2.46 to 2.82"}, "to_the_nearest_other_copy_Å": "2.32 to 2.35", "contacts_of_bonding_length_between_copies": {"Si–Si": 24}, "mean_bader_charge_e": -0.17, "work_function_eV": 4.58, "largest_move_of_a_slab_atom_Å": 0.24, "the_last_copy_is_bonded": "Si to 1 Hf", "the_last_copy's_wavenumbers_cm-1": "225 264 320", "structure_Å": "Si 6.18 3.18 1.39; Si 3.79 7.84 1.39; Si 1.61 8.61 1.63; Si 3.99 3.95 1.63; Si 4.50 6.00 2.72; Si 6.89 1.34 2.72; Si 8.96 0.88 1.69; Si 6.57 5.54 1.69; Si 0.45 3.16 1.39; Si -1.94 7.81 1.39; Si 2.59 2.09 1.68; Si 0.21 6.75 1.69; Si -2.58 5.59 1.62; Si -0.20 0.93 1.62; Si 1.76 0.15 2.72; Si -0.63 4.81 2.72"}}, {"copies": 18, "per_nm²": 16.8, "each_further_copy_eV": {"rev-vdW-DF2": 0.9, "r²SCAN+rVV10": 1.09, "optB88-vdW": 0.96, "RPBE": 1.17, "range": "0.27 eV, 26% of their mean size (0.19 eV without RPBE)", "signs": "agree"}, "mean_of_all_copies_eV": {"rev-vdW-DF2": -0.18, "r²SCAN+rVV10": -0.09, "optB88-vdW": -0.05, "RPBE": 0.1}, "in_rev-vdW-DF2": {"copies_by_their_bonds": {"Si to 2 Hf and 1 Si": 6, "Si to 1 Hf": 5, "Si to 1 Hf and 1 Si": 4, "Si to 2 Hf": 2, "Si to 3 Hf and 1 Si": 1}, "bonds_to_the_slab_Å": {"Si–Hf": "2.69 to 3.34", "Si–Si": "2.40 to 2.84"}, "to_the_nearest_other_copy_Å": "2.29 to 2.38", "contacts_of_bonding_length_between_copies": {"Si–Si": 29}, "mean_bader_charge_e": -0.14, "work_function_eV": 4.61, "largest_move_of_a_slab_atom_Å": 0.36, "the_last_copy_is_bonded": "Si to 3 Hf and 1 Si", "the_last_copy's_wavenumbers_cm-1": "163 261 356", "structure_Å": "Si 4.54 5.96 2.71; Si 1.28 4.43 1.87; Si 1.77 8.66 1.62; Si 3.53 4.19 1.61; Si 3.99 7.92 1.53; Si -0.12 7.94 2.77; Si -0.80 4.71 2.94; Si -1.44 6.49 1.54; Si 6.53 5.39 1.64; Si 3.15 0.27 2.07; Si 4.54 2.14 2.05; Si 10.45 0.42 1.75; Si -3.57 7.23 2.05; Si 7.58 3.17 1.64; Si 6.61 1.42 2.82; Si 0.96 0.01 3.01; Si 9.91 2.73 2.00; Si 0.81 2.25 1.25"}}, {"copies": 20, "per_nm²": 18.7, "each_further_copy_eV": {"rev-vdW-DF2": 0.97, "r²SCAN+rVV10": 1.25, "optB88-vdW": 1.31, "RPBE": 1.14, "range": "0.34 eV, 29% of their mean size (0.34 eV without RPBE)", "signs": "agree"}, "mean_of_all_copies_eV": {"rev-vdW-DF2": -0.06, "r²SCAN+rVV10": 0.05, "optB88-vdW": 0.09, "RPBE": 0.2}, "in_rev-vdW-DF2": {"copies_by_their_bonds": {"Si to 2 Hf and 1 Si": 8, "Si to 1 Si": 4, "no bond to the slab": 4, "Si to 2 Hf": 4}, "bonds_to_the_slab_Å": {"Si–Hf": "2.71 to 3.05", "Si–Si": "2.43 to 2.91"}, "to_the_nearest_other_copy_Å": "2.34 to 2.36", "contacts_of_bonding_length_between_copies": {"Si–Si": 40}, "mean_bader_charge_e": -0.14, "work_function_eV": 4.33, "largest_move_of_a_slab_atom_Å": 0.29, "the_last_copy_is_bonded": "Si to 2 Hf", "the_last_copy's_wavenumbers_cm-1": "220 288 347", "structure_Å": "Si 4.71 8.01 1.75; Si 7.10 3.35 1.75; Si 10.16 2.27 2.13; Si 7.77 6.92 2.13; Si 2.04 1.70 1.72; Si -0.35 6.35 1.72; Si -0.78 4.27 3.22; Si -3.16 8.93 3.22; Si 8.89 4.91 1.71; Si 6.50 9.56 1.70; Si 5.95 5.39 1.71; Si 3.57 10.05 1.71; Si 6.37 1.53 3.15; Si 3.98 6.19 3.15; Si 1.97 6.87 2.15; Si 4.35 2.22 2.15; Si 1.12 3.87 1.77; Si -1.26 8.52 1.77; Si 3.45 4.32 1.67; Si 1.06 8.97 1.67"}}], "denser_layers": "With 21 copies PET-MAD's relaxations left no such layer: a copy rose out of contact with the slab (32 starts). DFT didn't try that count. So the last row is where the search ended, and a real layer may saturate before or after it.", "unevenness": "In rev-vdW-DF2 these counts lie above patches of a thinner and a denser layer: 4 (0.47 eV a cell), 6 (0.81 eV a cell), 8 (0.90 eV a cell), 10 (0.69 eV a cell), 12 (0.71 eV a cell), 14 (0.64 eV a cell). Either the copies gather into islands, or the cell or the search missed a lower arrangement.", "whether_the_methods_agree_on_further_copies": {"margin_eV": 0.05, "on_each_member's_sign": {"agree": 5, "disagree": 2, "too_close_to_tell": 3}, "on_each_pair's_order": {"agree": 39, "disagree": 0, "too_close_to_tell": 6}}, "run_times": ["a search for a fragment's layers with the learned potential PET-MAD (70 atoms): 1,830 s on 16 vCPUs (AMD EPYC).", "anneals by molecular dynamics, and relaxations with a learned potential, and not DFT, 10 runs (49 to 68 atoms): 23 to 101 s each on one shared H100.", "relaxations with a learned potential, and not DFT, 10 runs (49 to 68 atoms): 1 s each on one shared H100.", "rev-vdW-DF2 relaxation of a slab in our DFT code, 39 runs (48 to 68 atoms): 34 to 180 s each on 16 vCPUs (AMD EPYC, Intel Xeon).", "rev-vdW-DF2 single point on a slab in our DFT code, with a search for lower electronic states, 12 runs (48 to 68 atoms): 25 to 649 s each on 16 vCPUs (AMD EPYC, Intel Xeon).", "r²SCAN+rVV10 single point on a slab in our DFT code, with a search for lower electronic states, 11 runs (48 to 68 atoms): 79 to 338 s each on 16 vCPUs (AMD EPYC, Intel Xeon).", "optB88-vdW single point on a slab in our DFT code, with a search for lower electronic states, 11 runs (48 to 68 atoms): 40 to 282 s each on 16 vCPUs (AMD EPYC, Intel Xeon).", "RPBE single point on a slab in our DFT code, with a search for lower electronic states, 11 runs (48 to 68 atoms): 24 to 85 s each on 16 vCPUs (AMD EPYC, Intel Xeon).", "rev-vdW-DF2 force constants of an adsorbate by finite differences in our DFT code, 10 runs (49 to 68 atoms): 56 to 148 s each on 16 vCPUs (AMD EPYC, Intel Xeon)."]}